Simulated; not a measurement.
{"formula": "Ti3ON3", "space_group": "I-43m", "property": "optical response and colour of a metal", "method": {"name": "r²SCAN", "program": "dft", "known_error": "In our tests on 21 metals, its reflectance near 633 nm missed the measured one by 4 percentage points in the median, but by 19 to 28 in copper, TiN and AuAl₂, and in an earlier test by 38 in VN."}, "notes": ["The spectrum is that of independent particles, without local fields or spin–orbit coupling. The free electrons' damping isn't calculated, but taken as 0.1 eV. The transitions between bands are smeared by 0.1 eV, and their lifetimes, which would smooth peaks and dips, are left out.", "A reflectance is a flat surface's at normal incidence, and the colour is that of its mirror reflection in daylight. They and ε are means over polarisations. The film is free-standing and has that mean ε, and the sunlight is AM1.5G. The sphere is far smaller than the wavelength, and a value for a range is a mean over photon energy.", "The lowest plasmon is taken as the first energy at which ε₁ rises through zero with an ε₂ under 2, or under 5 if that zero is sharp. The strongest peak of energy loss can lie far higher. Over 8 eV ε₁ often grazes zero, so the plasmon can be many eV wide, and another zero could have counted. Its energy hasn't been tested against measurement."], "structure": {"cell": {"a": 8.417}, "sites": [["Ti", "24g", 0.1215, 0.1215, 0.3714], ["O", "8c", 0.1445, 0.1445, 0.1445], ["N", "24g", 0.1233, 0.1233, 0.6137]], "relaxed_in": "r²SCAN", "starting_structure": "a calculated one from the Alexandria database"}, "values": {"unscreened_plasma_energy_of_free_electrons_eV": 2.06, "lowest_plasmon_eV": 12.24, "interband_onset_eV": null, "reflectance_percent": {"450 nm": 35, "550 nm": 31, "633 nm": 22, "650 nm": 21}, "permittivity_at_633_nm": {"ε1": 7.4, "ε2": 1.8}, "interband_ε2": {"0.5 eV": 55, "0.75 eV": 19, "1 eV": 13, "1.25 eV": 6.9, "1.5 eV": 3.8, "2 eV": 1.7, "3 eV": 7.7, "5 eV": 7.5}, "colour_CIELAB": {"L*": 61, "a*": -5, "b*": -7, "C*": 9}, "sunlight_absorbed_by_an_opaque_piece_percent": 65, "daylight_through_a_10_nm_film_percent": 58, "absorption_of_a_small_sphere_in_water_um2_per_um3": {"400 to 700 nm": 6.9, "700 to 1350 nm": 12}, "mean_interband_ε2_from_800_to_2500_nm": 16}, "ground_state": {"method": "r²SCAN", "program": "dft", "energy_above_hull_meV_per_atom": 58, "magnetic_order": "none"}, "notes_on_the_results": {"notes": ["The mean ε₁ first rises through zero at 0.28 eV, but with an ε₂ of 32 that is too damped to count as a plasmon. The lowest zero that is sharp, or has little loss, is the plasmon at 12.24 eV.", "Up to 8 eV, the mean ε₂ of the transitions between bands has local peaks of 54 at 0.5 eV and 12 at 3.4 eV. It is already over 1 at 0.3 eV, the lowest energy that is looked at, so no onset is given. A clear window, in which it stays under 1 just above the plasmon, is looked for only where the plasmon lies under 5 eV.", "Between 0.5 and 5 eV, a small sphere of it in water absorbs with its most prominent peak at 1.32 eV, where its cross-section for each volume is 18 μm² per μm³ and ε is −0.25 + 6.0i. By 5 eV that cross-section has risen further, to 35. The sphere's plasmon needs ε₁ near −3.5 and a small ε₂.", "The remaining notes are on the crystal's structure and ground state.", "The ground state's Fermi level lies about 1.4 eV above a gap of about 0.4 eV, with 4 electrons between them for every 28 atoms."]}, "run_times": {"this_property": ["r²SCAN single point with independent-particle optics (28 atoms, 6×6×6 k-mesh, 274 bands, k·p interpolation between the k-points): 2.6 min on 4 vCPUs (AMD EPYC)."]}}